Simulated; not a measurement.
{"formula": "In2(TeO3)3", "space_group": "Pnma", "property": "infrared spectrum", "method": {"name": "r²SCAN, from the harmonic vibrations at Γ and the Born charges", "program": "dft", "known_error": "In our tests of r²SCAN on 200 measured infrared and Raman lines of 41 crystals, half of the frequencies were within 1.6% and nine in ten within 7%, soft ones worst, but no intensity was compared with a measurement."}, "notes": ["By symmetry, the optical modes are 22Ag + 20B1g + 22B2g + 20B3g, seen in Raman spectra alone; 21B1u + 19B2u + 21B3u, seen in infrared spectra alone; and 20Au, seen in neither.", "Only a few kinds of bond are examined in naming a mode's motion, so it may also stretch others.", "The lines are at their harmonic, transverse frequencies. Stability away from Γ wasn't calculated. Intensities are areas, averaged over directions and for a mole of the formula as it's written. A relative one has the largest as 100, and is null where symmetry forbids the line. Brackets give the direction of the field that is absorbed. Only the main shares of the kinetic energy are given.", "The values leave out spin–orbit coupling.", "The remaining notes are on the crystal's structure and ground state.", "The gap in r²SCAN is typically 20 to 30% too narrow, by our tests."], "caution": "Some of these results are doubtful; see the notes after them.", "structure": {"cell": {"a": 8.151, "b": 18.334, "c": 5.483}, "sites": [["In", "8d", 0.1872, 0.0632, 0.2065], ["Te", "4c", 0.1535, 0.25, 0.272], ["Te", "8d", 0.1354, 0.6303, 0.1854], ["O", "4c", 0.3552, 0.25, 0.4461], ["O", "8d", 0.065, 0.572, 0.9087], ["O", "8d", 0.1534, 0.1242, 0.5417], ["O", "8d", 0.1772, 0.5414, 0.3757], ["O", "8d", 0.2087, 0.1734, 0.0513]], "relaxed_in": "r²SCAN", "starting_structure": "a calculated one from the Materials Project"}, "values": {"infrared_active_lines": 61, "strongest_line_cm-1": 473, "its_intensity_km_per_mol": 1544, "total_intensity_km_per_mol": 11469, "highest_polar_longitudinal_frequency_cm-1": 736, "lines": [{"frequency_cm-1": 28, "symmetry": "Au", "relative_intensity": null, "raman_active": false, "kinetic_energy": "Te 41%, In 37%, O 21%", "motion": "shifts TeO₃ groups"}, {"frequency_cm-1": 31, "symmetry": "B2u (∥ b)", "relative_intensity": 0, "raman_active": false, "kinetic_energy": "In 42%, Te 36%, O 22%"}, {"frequency_cm-1": 42, "symmetry": "Ag", "relative_intensity": null, "raman_active": true, "kinetic_energy": "Te 57%, In 26%, O 17%", "motion": "shifts TeO₃ groups"}, {"frequency_cm-1": 46, "symmetry": "B3g", "relative_intensity": null, "raman_active": true, "kinetic_energy": "Te 36%, In 35%, O 30%"}, {"frequency_cm-1": 50, "symmetry": "B2g", "relative_intensity": null, "raman_active": true, "kinetic_energy": "Te 62%, In 19%, O 19%", "motion": "shifts TeO₃ groups"}, {"frequency_cm-1": 58, "symmetry": "B1g", "relative_intensity": null, "raman_active": true, "kinetic_energy": "In 49%, Te 35%, O 16%"}, {"frequency_cm-1": 64, "symmetry": "Au", "relative_intensity": null, "raman_active": false, "kinetic_energy": "Te 54%, O 37%", "motion": "shifts TeO₃ groups"}, {"frequency_cm-1": 66, "symmetry": "B3g", "relative_intensity": null, "raman_active": true, "kinetic_energy": "Te 58%, In 26%, O 16%", "motion": "shifts TeO₃ groups"}, {"frequency_cm-1": 67, "symmetry": "Ag", "relative_intensity": null, "raman_active": true, "kinetic_energy": "Te 49%, In 30%, O 21%", "motion": "shifts TeO₃ groups"}, {"frequency_cm-1": 69, "symmetry": "B2u (∥ b)", "relative_intensity": 0, "raman_active": false, "kinetic_energy": "Te 55%, O 23%, In 22%", "motion": "shifts TeO₃ groups"}, {"frequency_cm-1": 69, "symmetry": "B1g", "relative_intensity": null, "raman_active": true, "kinetic_energy": "Te 48%, In 31%, O 21%", "motion": "shifts TeO₃ groups"}, {"frequency_cm-1": 69, "symmetry": "B3u (∥ a)", "relative_intensity": 0, "raman_active": false, "kinetic_energy": "Te 57%, In 25%, O 18%", "motion": "shifts TeO₃ groups"}, {"frequency_cm-1": 75, "symmetry": "B1u (∥ c)", "relative_intensity": 0, "raman_active": false, "kinetic_energy": "Te 76%, O 23%", "motion": "shifts TeO₃ groups"}, {"frequency_cm-1": 78, "symmetry": "B2g", "relative_intensity": null, "raman_active": true, "kinetic_energy": "Te 71%, O 16%", "motion": "shifts TeO₃ groups"}, {"frequency_cm-1": 79, "symmetry": "B3u (∥ a)", "relative_intensity": 0, "raman_active": false, "kinetic_energy": "Te 64%, O 18%, In 18%", "motion": "shifts TeO₃ groups"}, {"frequency_cm-1": 89, "symmetry": "B3g", "relative_intensity": null, "raman_active": true, "kinetic_energy": "Te 54%, O 35%"}, {"frequency_cm-1": 92, "symmetry": "B2g", "relative_intensity": null, "raman_active": true, "kinetic_energy": "Te 49%, O 29%, In 22%", "motion": "shifts TeO₃ groups"}, {"frequency_cm-1": 95, "symmetry": "Ag", "relative_intensity": null, "raman_active": true, "kinetic_energy": "Te 58%, In 27%", "motion": "shifts TeO₃ groups"}, {"frequency_cm-1": 97, "symmetry": "B3u (∥ a)", "relative_intensity": 2, "raman_active": false, "kinetic_energy": "Te 54%, In 23%, O 22%", "motion": "shifts TeO₃ groups"}, {"frequency_cm-1": 98, "symmetry": "Au", "relative_intensity": null, "raman_active": false, "kinetic_energy": "Te 45%, In 29%, O 26%", "motion": "shifts TeO₃ groups"}, {"frequency_cm-1": 98, "symmetry": "B1u (∥ c)", "relative_intensity": 7, "raman_active": false, "kinetic_energy": "Te 63%, In 20%, O 17%", "motion": "shifts TeO₃ groups"}, {"frequency_cm-1": 99, "symmetry": "B1g", "relative_intensity": null, "raman_active": true, "kinetic_energy": "Te 46%, In 36%, O 18%", "motion": "shifts TeO₃ groups"}, {"frequency_cm-1": 110, "symmetry": "B2g", "relative_intensity": null, "raman_active": true, "kinetic_energy": "Te 62%, In 29%", "motion": "shifts TeO₃ groups"}, {"frequency_cm-1": 123, "symmetry": "B1u (∥ c)", "relative_intensity": 3, "raman_active": false, "kinetic_energy": "In 39%, Te 30%, O 30%"}, {"frequency_cm-1": 123, "symmetry": "Ag", "relative_intensity": null, "raman_active": true, "kinetic_energy": "Te 54%, In 31%", "motion": "shifts TeO₃ groups"}, {"frequency_cm-1": 124, "symmetry": "B1g", "relative_intensity": null, "raman_active": true, "kinetic_energy": "Te 67%, In 21%", "motion": "shifts TeO₃ groups"}, {"frequency_cm-1": 124, "symmetry": "B3g", "relative_intensity": null, "raman_active": true, "kinetic_energy": "Te 50%, In 32%, O 18%"}, {"frequency_cm-1": 125, "symmetry": "Au", "relative_intensity": null, "raman_active": false, "kinetic_energy": "Te 47%, O 40%"}, {"frequency_cm-1": 129, "symmetry": "Ag", "relative_intensity": null, "raman_active": true, "kinetic_energy": "Te 61%, O 28%", "motion": "shifts TeO₃ groups"}, {"frequency_cm-1": 132, "symmetry": "B3u (∥ a)", "relative_intensity": 0, "raman_active": false, "kinetic_energy": "Te 67%, In 21%", "motion": "shifts TeO₃ groups"}, {"frequency_cm-1": 135, "symmetry": "B2g", "relative_intensity": null, "raman_active": true, "kinetic_energy": "In 49%, Te 27%, O 25%"}, {"frequency_cm-1": 139, "symmetry": "Au", "relative_intensity": null, "raman_active": false, "kinetic_energy": "In 69%, O 26%"}, {"frequency_cm-1": 139, "symmetry": "B3g", "relative_intensity": null, "raman_active": true, "kinetic_energy": "O 54%, Te 29%, In 18%"}, {"frequency_cm-1": 140, "symmetry": "B2u (∥ b)", "relative_intensity": 7, "raman_active": false, "kinetic_energy": "Te 47%, In 35%, O 19%"}, {"frequency_cm-1": 140, "symmetry": "B3u (∥ a)", "relative_intensity": 0, "raman_active": false, "kinetic_energy": "Te 46%, In 28%, O 26%"}, {"frequency_cm-1": 141, "symmetry": "Ag", "relative_intensity": null, "raman_active": true, "kinetic_energy": "Te 57%, In 33%"}, {"frequency_cm-1": 144, "symmetry": "B1u (∥ c)", "relative_intensity": 12, "raman_active": false, "kinetic_energy": "In 52%, O 44%"}, {"frequency_cm-1": 146, "symmetry": "B2u (∥ b)", "relative_intensity": 0, "raman_active": false, "kinetic_energy": "Te 77%", "motion": "shifts TeO₃ groups"}, {"frequency_cm-1": 149, "symmetry": "B3g", "relative_intensity": null, "raman_active": true, "kinetic_energy": "In 39%, O 34%, Te 27%"}, {"frequency_cm-1": 150, "symmetry": "B1g", "relative_intensity": null, "raman_active": true, "kinetic_energy": "Te 61%, In 28%"}, {"frequency_cm-1": 151, "symmetry": "B2g", "relative_intensity": null, "raman_active": true, "kinetic_energy": "O 49%, Te 28%, In 23%"}, {"frequency_cm-1": 152, "symmetry": "B2u (∥ b)", "relative_intensity": 44, "raman_active": false, "kinetic_energy": "O 65%, In 29%"}, {"frequency_cm-1": 153, "symmetry": "B1u (∥ c)", "relative_intensity": 0, "raman_active": false, "kinetic_energy": "In 49%, Te 31%, O 19%"}, {"frequency_cm-1": 157, "symmetry": "Ag", "relative_intensity": null, "raman_active": true, "kinetic_energy": "In 53%, O 30%, Te 17%"}, {"frequency_cm-1": 160, "symmetry": "Au", "relative_intensity": null, "raman_active": false, "kinetic_energy": "O 35%, In 33%, Te 32%"}, {"frequency_cm-1": 164, "symmetry": "B1u (∥ c)", "relative_intensity": 0, "raman_active": false, "kinetic_energy": "Te 81%, O 18%", "motion": "shifts TeO₃ groups"}, {"frequency_cm-1": 168, "symmetry": "B1g", "relative_intensity": null, "raman_active": true, "kinetic_energy": "In 42%, O 34%, Te 24%"}, {"frequency_cm-1": 172, "symmetry": "B3u (∥ a)", "relative_intensity": 4, "raman_active": false, "kinetic_energy": "O 73%, In 16%", "motion": "turns TeO₃ groups"}, {"frequency_cm-1": 173, "symmetry": "B1g", "relative_intensity": null, "raman_active": true, "kinetic_energy": "In 45%, Te 36%, O 19%"}, {"frequency_cm-1": 175, "symmetry": "B2u (∥ b)", "relative_intensity": 3, "raman_active": false, "kinetic_energy": "O 49%, In 42%"}, {"frequency_cm-1": 177, "symmetry": "B2g", "relative_intensity": null, "raman_active": true, "kinetic_energy": "O 49%, Te 27%, In 24%"}, {"frequency_cm-1": 177, "symmetry": "Ag", "relative_intensity": null, "raman_active": true, "kinetic_energy": "O 69%, Te 19%", "motion": "turns TeO₃ groups"}, {"frequency_cm-1": 181, "symmetry": "B3u (∥ a)", "relative_intensity": 2, "raman_active": false, "kinetic_energy": "O 50%, In 34%, Te 16%"}, {"frequency_cm-1": 182, "symmetry": "Au", "relative_intensity": null, "raman_active": false, "kinetic_energy": "Te 57%, O 41%", "motion": "shifts TeO₃ groups"}, {"frequency_cm-1": 183, "symmetry": "B3g", "relative_intensity": null, "raman_active": true, "kinetic_energy": "O 46%, In 30%, Te 25%"}, {"frequency_cm-1": 184, "symmetry": "Ag", "relative_intensity": null, "raman_active": true, "kinetic_energy": "In 42%, Te 42%, O 17%"}, {"frequency_cm-1": 197, "symmetry": "B1u (∥ c)", "relative_intensity": 1, "raman_active": false, "kinetic_energy": "In 37%, O 32%, Te 31%"}, {"frequency_cm-1": 198, "symmetry": "B1g", "relative_intensity": null, "raman_active": true, "kinetic_energy": "O 75%, Te 17%", "motion": "turns TeO₃ groups"}, {"frequency_cm-1": 200, "symmetry": "B3u (∥ a)", "relative_intensity": 0, "raman_active": false, "kinetic_energy": "In 40%, Te 33%, O 27%"}, {"frequency_cm-1": 203, "symmetry": "B2u (∥ b)", "relative_intensity": 0, "raman_active": false, "kinetic_energy": "O 46%, In 28%, Te 25%"}, {"frequency_cm-1": 206, "symmetry": "Au", "relative_intensity": null, "raman_active": false, "kinetic_energy": "In 42%, Te 35%, O 23%"}, {"frequency_cm-1": 207, "symmetry": "B1u (∥ c)", "relative_intensity": 0, "raman_active": false, "kinetic_energy": "O 86%", "motion": "turns TeO₃ groups"}, {"frequency_cm-1": 212, "symmetry": "B2g", "relative_intensity": null, "raman_active": true, "kinetic_energy": "Te 42%, O 31%, In 27%"}, {"frequency_cm-1": 217, "symmetry": "Au", "relative_intensity": null, "raman_active": false, "kinetic_energy": "O 84%", "motion": "turns TeO₃ groups"}, {"frequency_cm-1": 218, "symmetry": "B3u (∥ a)", "relative_intensity": 0, "raman_active": false, "kinetic_energy": "O 57%, In 36%"}, {"frequency_cm-1": 218, "symmetry": "B2u (∥ b)", "relative_intensity": 1, "raman_active": false, "kinetic_energy": "O 64%, In 26%"}, {"frequency_cm-1": 222, "symmetry": "B2g", "relative_intensity": null, "raman_active": true, "kinetic_energy": "O 45%, In 28%, Te 27%"}, {"frequency_cm-1": 228, "symmetry": "B3g", "relative_intensity": null, "raman_active": true, "kinetic_energy": "O 65%, Te 19%, In 16%", "motion": "turns TeO₃ groups"}, {"frequency_cm-1": 237, "symmetry": "B3g", "relative_intensity": null, "raman_active": true, "kinetic_energy": "In 52%, Te 35%"}, {"frequency_cm-1": 243, "symmetry": "B1u (∥ c)", "relative_intensity": 8, "raman_active": false, "kinetic_energy": "O 39%, In 37%, Te 24%"}, {"frequency_cm-1": 246, "symmetry": "Ag", "relative_intensity": null, "raman_active": true, "kinetic_energy": "O 89%", "motion": "turns TeO₃ groups"}, {"frequency_cm-1": 247, "symmetry": "B2u (∥ b)", "relative_intensity": 16, "raman_active": false, "kinetic_energy": "O 56%, Te 32%"}, {"frequency_cm-1": 249, "symmetry": "B2g", "relative_intensity": null, "raman_active": true, "kinetic_energy": "O 44%, In 38%, Te 18%"}, {"frequency_cm-1": 249, "symmetry": "B1g", "relative_intensity": null, "raman_active": true, "kinetic_energy": "O 92%", "motion": "turns TeO₃ groups"}, {"frequency_cm-1": 256, "symmetry": "Au", "relative_intensity": null, "raman_active": false, "kinetic_energy": "In 40%, O 37%, Te 23%"}, {"frequency_cm-1": 261, "symmetry": "B3g", "relative_intensity": null, "raman_active": true, "kinetic_energy": "O 74%"}, {"frequency_cm-1": 265, "symmetry": "B3u (∥ a)", "relative_intensity": 6, "raman_active": false, "kinetic_energy": "O 65%, Te 26%", "motion": "turns TeO₃ groups"}, {"frequency_cm-1": 270, "symmetry": "B1u (∥ c)", "relative_intensity": 2, "raman_active": false, "kinetic_energy": "O 56%, Te 30%", "motion": "turns TeO₃ groups"}, {"frequency_cm-1": 283, "symmetry": "B2u (∥ b)", "relative_intensity": 11, "raman_active": false, "kinetic_energy": "O 87%", "motion": "bends TeO₃ groups"}, {"frequency_cm-1": 285, "symmetry": "B1g", "relative_intensity": null, "raman_active": true, "kinetic_energy": "O 79%", "motion": "bends TeO₃ groups"}, {"frequency_cm-1": 286, "symmetry": "B2g", "relative_intensity": null, "raman_active": true, "kinetic_energy": "O 70%, Te 24%", "motion": "turns TeO₃ groups"}, {"frequency_cm-1": 287, "symmetry": "Ag", "relative_intensity": null, "raman_active": true, "kinetic_energy": "O 80%"}, {"frequency_cm-1": 295, "symmetry": "Au", "relative_intensity": null, "raman_active": false, "kinetic_energy": "O 93%", "motion": "bends TeO₃ groups"}, {"frequency_cm-1": 298, "symmetry": "B1g", "relative_intensity": null, "raman_active": true, "kinetic_energy": "O 90%", "motion": "turns TeO₃ groups"}, {"frequency_cm-1": 307, "symmetry": "Ag", "relative_intensity": null, "raman_active": true, "kinetic_energy": "O 88%", "motion": "bends TeO₃ groups"}, {"frequency_cm-1": 308, "symmetry": "B3u (∥ a)", "relative_intensity": 11, "raman_active": false, "kinetic_energy": "O 85%", "motion": "bends TeO₃ groups"}, {"frequency_cm-1": 308, "symmetry": "B3g", "relative_intensity": null, "raman_active": true, "kinetic_energy": "O 79%, Te 16%"}, {"frequency_cm-1": 315, "symmetry": "B1u (∥ c)", "relative_intensity": 3, "raman_active": false, "kinetic_energy": "O 85%"}, {"frequency_cm-1": 323, "symmetry": "B2u (∥ b)", "relative_intensity": 2, "raman_active": false, "kinetic_energy": "O 84%", "motion": "turns TeO₃ groups"}, {"frequency_cm-1": 323, "symmetry": "B2g", "relative_intensity": null, "raman_active": true, "kinetic_energy": "O 88%", "motion": "bends TeO₃ groups"}, {"frequency_cm-1": 325, "symmetry": "B1g", "relative_intensity": null, "raman_active": true, "kinetic_energy": "O 90%", "motion": "stretches In–O"}, {"frequency_cm-1": 328, "symmetry": "Ag", "relative_intensity": null, "raman_active": true, "kinetic_energy": "O 86%", "motion": "bends TeO₃ groups"}, {"frequency_cm-1": 329, "symmetry": "Au", "relative_intensity": null, "raman_active": false, "kinetic_energy": "O 84%", "motion": "turns TeO₃ groups"}, {"frequency_cm-1": 332, "symmetry": "B3u (∥ a)", "relative_intensity": 13, "raman_active": false, "kinetic_energy": "O 91%", "motion": "bends TeO₃ groups"}, {"frequency_cm-1": 334, "symmetry": "Au", "relative_intensity": null, "raman_active": false, "kinetic_energy": "O 97%", "motion": "stretches In–O"}, {"frequency_cm-1": 335, "symmetry": "B3g", "relative_intensity": null, "raman_active": true, "kinetic_energy": "O 88%", "motion": "turns TeO₃ groups"}, {"frequency_cm-1": 336, "symmetry": "B1u (∥ c)", "relative_intensity": 3, "raman_active": false, "kinetic_energy": "O 98%", "motion": "bends TeO₃ groups"}, {"frequency_cm-1": 347, "symmetry": "B1g", "relative_intensity": null, "raman_active": true, "kinetic_energy": "O 91%", "motion": "bends TeO₃ groups"}, {"frequency_cm-1": 347, "symmetry": "B3g", "relative_intensity": null, "raman_active": true, "kinetic_energy": "O 91%", "motion": "stretches In–O"}, {"frequency_cm-1": 351, "symmetry": "B2u (∥ b)", "relative_intensity": 0, "raman_active": false, "kinetic_energy": "O 95%", "motion": "bends TeO₃ groups"}, {"frequency_cm-1": 356, "symmetry": "B2g", "relative_intensity": null, "raman_active": true, "kinetic_energy": "O 94%", "motion": "bends TeO₃ groups"}, {"frequency_cm-1": 378, "symmetry": "Ag", "relative_intensity": null, "raman_active": true, "kinetic_energy": "O 89%", "motion": "turns TeO₃ groups"}, {"frequency_cm-1": 378, "symmetry": "B2g", "relative_intensity": null, "raman_active": true, "kinetic_energy": "O 92%", "motion": "stretches In–O"}, {"frequency_cm-1": 379, "symmetry": "B3u (∥ a)", "relative_intensity": 34, "raman_active": false, "kinetic_energy": "O 89%", "motion": "turns TeO₃ groups"}, {"frequency_cm-1": 385, "symmetry": "B1u (∥ c)", "relative_intensity": 12, "raman_active": false, "kinetic_energy": "O 94%", "motion": "stretches In–O"}, {"frequency_cm-1": 388, "symmetry": "B3g", "relative_intensity": null, "raman_active": true, "kinetic_energy": "O 95%", "motion": "bends TeO₃ groups"}, {"frequency_cm-1": 389, "symmetry": "Au", "relative_intensity": null, "raman_active": false, "kinetic_energy": "O 96%", "motion": "bends TeO₃ groups"}, {"frequency_cm-1": 397, "symmetry": "B1g", "relative_intensity": null, "raman_active": true, "kinetic_energy": "O 93%", "motion": "turns TeO₃ groups"}, {"frequency_cm-1": 401, "symmetry": "B2u (∥ b)", "relative_intensity": 4, "raman_active": false, "kinetic_energy": "O 94%", "motion": "turns TeO₃ groups"}, {"frequency_cm-1": 420, "symmetry": "B1u (∥ c)", "relative_intensity": 58, "raman_active": false, "kinetic_energy": "O 90%", "motion": "bends TeO₃ groups"}, {"frequency_cm-1": 426, "symmetry": "B2g", "relative_intensity": null, "raman_active": true, "kinetic_energy": "O 88%", "motion": "bends TeO₃ groups"}, {"frequency_cm-1": 426, "symmetry": "Ag", "relative_intensity": null, "raman_active": true, "kinetic_energy": "O 93%", "motion": "bends TeO₃ groups"}, {"frequency_cm-1": 439, "symmetry": "B3u (∥ a)", "relative_intensity": 0, "raman_active": false, "kinetic_energy": "O 92%", "motion": "bends TeO₃ groups"}, {"frequency_cm-1": 466, "symmetry": "Au", "relative_intensity": null, "raman_active": false, "kinetic_energy": "O 89%", "motion": "stretches In–O"}, {"frequency_cm-1": 473, "symmetry": "B1u (∥ c)", "relative_intensity": 100, "raman_active": false, "kinetic_energy": "O 92%", "motion": "stretches In–O"}, {"frequency_cm-1": 475, "symmetry": "B2u (∥ b)", "relative_intensity": 97, "raman_active": false, "kinetic_energy": "O 90%", "motion": "stretches In–O"}, {"frequency_cm-1": 488, "symmetry": "Ag", "relative_intensity": null, "raman_active": true, "kinetic_energy": "O 94%", "motion": "stretches In–O"}, {"frequency_cm-1": 489, "symmetry": "B1g", "relative_intensity": null, "raman_active": true, "kinetic_energy": "O 94%", "motion": "bends TeO₃ groups"}, {"frequency_cm-1": 492, "symmetry": "B3g", "relative_intensity": null, "raman_active": true, "kinetic_energy": "O 90%", "motion": "bends TeO₃ groups"}, {"frequency_cm-1": 495, "symmetry": "B1g", "relative_intensity": null, "raman_active": true, "kinetic_energy": "O 95%", "motion": "stretches In–O"}, {"frequency_cm-1": 495, "symmetry": "Au", "relative_intensity": null, "raman_active": false, "kinetic_energy": "O 95%", "motion": "bends TeO₃ groups"}, {"frequency_cm-1": 497, "symmetry": "Ag", "relative_intensity": null, "raman_active": true, "kinetic_energy": "O 95%", "motion": "bends TeO₃ groups"}, {"frequency_cm-1": 503, "symmetry": "B2g", "relative_intensity": null, "raman_active": true, "kinetic_energy": "O 92%", "motion": "bends TeO₃ groups"}, {"frequency_cm-1": 508, "symmetry": "B1u (∥ c)", "relative_intensity": 1, "raman_active": false, "kinetic_energy": "O 95%", "motion": "bends TeO₃ groups"}, {"frequency_cm-1": 510, "symmetry": "B3u (∥ a)", "relative_intensity": 3, "raman_active": false, "kinetic_energy": "O 96%", "motion": "stretches In–O"}, {"frequency_cm-1": 516, "symmetry": "B2u (∥ b)", "relative_intensity": 0, "raman_active": false, "kinetic_energy": "O 98%", "motion": "bends TeO₃ groups"}, {"frequency_cm-1": 522, "symmetry": "B3u (∥ a)", "relative_intensity": 0, "raman_active": false, "kinetic_energy": "O 94%", "motion": "bends TeO₃ groups"}, {"frequency_cm-1": 527, "symmetry": "B3g", "relative_intensity": null, "raman_active": true, "kinetic_energy": "O 98%", "motion": "stretches In–O"}, {"frequency_cm-1": 531, "symmetry": "B2g", "relative_intensity": null, "raman_active": true, "kinetic_energy": "O 97%", "motion": "stretches In–O"}, {"frequency_cm-1": 567, "symmetry": "B2g", "relative_intensity": null, "raman_active": true, "kinetic_energy": "O 95%", "motion": "stretches Te–O antisymmetrically"}, {"frequency_cm-1": 569, "symmetry": "Ag", "relative_intensity": null, "raman_active": true, "kinetic_energy": "O 91%", "motion": "stretches Te–O antisymmetrically"}, {"frequency_cm-1": 573, "symmetry": "B3u (∥ a)", "relative_intensity": 67, "raman_active": false, "kinetic_energy": "O 91%", "motion": "stretches Te–O antisymmetrically"}, {"frequency_cm-1": 578, "symmetry": "B3g", "relative_intensity": null, "raman_active": true, "kinetic_energy": "O 95%", "motion": "stretches Te–O antisymmetrically"}, {"frequency_cm-1": 579, "symmetry": "B2u (∥ b)", "relative_intensity": 81, "raman_active": false, "kinetic_energy": "O 95%", "motion": "stretches Te–O antisymmetrically"}, {"frequency_cm-1": 583, "symmetry": "Au", "relative_intensity": null, "raman_active": false, "kinetic_energy": "O 94%", "motion": "stretches Te–O"}, {"frequency_cm-1": 589, "symmetry": "B3g", "relative_intensity": null, "raman_active": true, "kinetic_energy": "O 94%", "motion": "stretches Te–O antisymmetrically"}, {"frequency_cm-1": 591, "symmetry": "Ag", "relative_intensity": null, "raman_active": true, "kinetic_energy": "O 94%", "motion": "stretches Te–O antisymmetrically"}, {"frequency_cm-1": 592, "symmetry": "B1g", "relative_intensity": null, "raman_active": true, "kinetic_energy": "O 93%", "motion": "stretches Te–O antisymmetrically"}, {"frequency_cm-1": 593, "symmetry": "B2u (∥ b)", "relative_intensity": 0, "raman_active": false, "kinetic_energy": "O 93%", "motion": "stretches Te–O antisymmetrically"}, {"frequency_cm-1": 595, "symmetry": "B3u (∥ a)", "relative_intensity": 30, "raman_active": false, "kinetic_energy": "O 94%", "motion": "stretches Te–O antisymmetrically"}, {"frequency_cm-1": 595, "symmetry": "B1u (∥ c)", "relative_intensity": 34, "raman_active": false, "kinetic_energy": "O 93%", "motion": "stretches Te–O antisymmetrically"}, {"frequency_cm-1": 614, "symmetry": "B1g", "relative_intensity": null, "raman_active": true, "kinetic_energy": "O 95%", "motion": "stretches Te–O antisymmetrically"}, {"frequency_cm-1": 615, "symmetry": "Au", "relative_intensity": null, "raman_active": false, "kinetic_energy": "O 94%", "motion": "stretches Te–O antisymmetrically"}, {"frequency_cm-1": 618, "symmetry": "B1u (∥ c)", "relative_intensity": 14, "raman_active": false, "kinetic_energy": "O 91%", "motion": "stretches Te–O antisymmetrically"}, {"frequency_cm-1": 622, "symmetry": "Ag", "relative_intensity": null, "raman_active": true, "kinetic_energy": "O 94%", "motion": "stretches Te–O antisymmetrically"}, {"frequency_cm-1": 623, "symmetry": "B2g", "relative_intensity": null, "raman_active": true, "kinetic_energy": "O 90%", "motion": "stretches Te–O antisymmetrically"}, {"frequency_cm-1": 650, "symmetry": "B3u (∥ a)", "relative_intensity": 0, "raman_active": false, "kinetic_energy": "O 95%", "motion": "stretches Te–O antisymmetrically"}, {"frequency_cm-1": 659, "symmetry": "B2u (∥ b)", "relative_intensity": 8, "raman_active": false, "kinetic_energy": "O 94%", "motion": "stretches Te–O antisymmetrically"}, {"frequency_cm-1": 661, "symmetry": "B2g", "relative_intensity": null, "raman_active": true, "kinetic_energy": "O 94%", "motion": "stretches Te–O antisymmetrically"}, {"frequency_cm-1": 661, "symmetry": "B1u (∥ c)", "relative_intensity": 0, "raman_active": false, "kinetic_energy": "O 94%", "motion": "stretches Te–O antisymmetrically"}, {"frequency_cm-1": 666, "symmetry": "Au", "relative_intensity": null, "raman_active": false, "kinetic_energy": "O 92%", "motion": "stretches Te–O antisymmetrically"}, {"frequency_cm-1": 668, "symmetry": "B3g", "relative_intensity": null, "raman_active": true, "kinetic_energy": "O 91%", "motion": "stretches Te–O antisymmetrically"}, {"frequency_cm-1": 671, "symmetry": "B1u (∥ c)", "relative_intensity": 11, "raman_active": false, "kinetic_energy": "O 94%", "motion": "stretches Te–O"}, {"frequency_cm-1": 671, "symmetry": "B2g", "relative_intensity": null, "raman_active": true, "kinetic_energy": "O 94%", "motion": "stretches Te–O"}, {"frequency_cm-1": 688, "symmetry": "Ag", "relative_intensity": null, "raman_active": true, "kinetic_energy": "O 93%", "motion": "stretches Te–O symmetrically"}, {"frequency_cm-1": 688, "symmetry": "B1g", "relative_intensity": null, "raman_active": true, "kinetic_energy": "O 92%", "motion": "stretches Te–O"}, {"frequency_cm-1": 691, "symmetry": "B2u (∥ b)", "relative_intensity": 1, "raman_active": false, "kinetic_energy": "O 94%", "motion": "stretches Te–O"}, {"frequency_cm-1": 695, "symmetry": "B3u (∥ a)", "relative_intensity": 14, "raman_active": false, "kinetic_energy": "O 93%", "motion": "stretches Te–O"}, {"frequency_cm-1": 698, "symmetry": "B3g", "relative_intensity": null, "raman_active": true, "kinetic_energy": "O 94%", "motion": "stretches Te–O"}, {"frequency_cm-1": 698, "symmetry": "Au", "relative_intensity": null, "raman_active": false, "kinetic_energy": "O 94%", "motion": "stretches Te–O"}, {"frequency_cm-1": 699, "symmetry": "B1g", "relative_intensity": null, "raman_active": true, "kinetic_energy": "O 90%", "motion": "stretches Te–O"}, {"frequency_cm-1": 703, "symmetry": "Ag", "relative_intensity": null, "raman_active": true, "kinetic_energy": "O 94%", "motion": "stretches Te–O symmetrically"}, {"frequency_cm-1": 706, "symmetry": "B3u (∥ a)", "relative_intensity": 3, "raman_active": false, "kinetic_energy": "O 93%", "motion": "stretches Te–O symmetrically"}, {"frequency_cm-1": 730, "symmetry": "B2g", "relative_intensity": null, "raman_active": true, "kinetic_energy": "O 92%", "motion": "stretches Te–O symmetrically"}, {"frequency_cm-1": 731, "symmetry": "B1u (∥ c)", "relative_intensity": 1, "raman_active": false, "kinetic_energy": "O 92%", "motion": "stretches Te–O symmetrically"}]}, "ground_state": {"method": "r²SCAN", "program": "dft", "energy_above_hull_meV_per_atom": 0, "magnetic_order": "none"}, "notes_on_the_results": {"notes": ["The second strongest line, at 475 cm⁻¹, is 97% as strong as the strongest, so a small error could make them change places.", "The Born charges, as means over directions and each element's atoms, are 3.56 for In, 4.26 for Te and −2.21 for O. A line's dipole needn't follow from the mean Born charges, since their principal values run from 2.22 to 5.26 for Te and from −3.88 to −1.04 for O."]}, "run_times": {"this_property": ["r²SCAN DFPT Γ-point phonons, permittivity and Born charges with their ground state (56 atoms, 12 k-points, further k-points of its own for the field's response): 4.3 min on 16 vCPUs (AMD EPYC)."]}}